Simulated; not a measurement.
{"formula": "Sr3ZnCoO6", "space_group": "C2/c", "property": "band gap and magnetic moments under pressure", "method": {"name": "r²SCAN+U (U = 2.3 eV on Co), from cells of slightly less and more volume with the shape and atoms relaxed, at 0 K", "program": "dft", "known_error": "In our tests of r²SCAN on nine mostly stiff crystals without moments, the gap's dE/d ln V was on average 1.0 eV from the measured one and its dE/dP 7 meV per GPa, though a soft crystal's error per GPa can be many times that, and those tests say nothing of a magnet's slopes."}, "notes": ["The remaining notes are on the crystal's structure and ground state.", "The crystal's structure is within 0.1 Å of space group R-3c.", "In our tests on oxides, the gap in r²SCAN with a U missed measured ones by 0.5 eV on average, and was about as often too wide as too narrow.", "r²SCAN+U can choose the wrong magnetic order, or give one to a crystal that really has none.", "With a U, an order of the d orbitals can distort a crystal far more than it really does."], "caution": "The crystal's structure or ground state is in some doubt; see the notes after the results.", "structure": {"cell": {"a": 9.02, "b": 9.495, "c": 6.632, "beta": 93.65}, "sites": [["Sr", "4e", 0, 0.1143, 0.25], ["Sr", "8f", 0.1827, 0.4318, 0.3858], ["Zn", "4e", 0, 0.7476, 0.25], ["Co", "4c", 0.25, 0.25, 0], ["O", "8f", 0.0702, 0.3441, 0.0441], ["O", "8f", 0.1321, 0.0929, 0.9143], ["O", "8f", 0.2231, 0.3151, 0.7237]], "relaxed_in": "r²SCAN+U (U = 2.3 eV on Co)", "starting_structure": "a measured one from the Crystallography Open Database"}, "values": {"gap_slope_with_pressure_meV_per_GPa": -15.1, "gap_slope_with_log_volume_eV": 1.9, "least_direct_gap_slope_with_log_volume_eV": 1.94, "log_moment_slope_with_log_volume": 1.1, "hydrostatic_bulk_modulus_GPa": 126}, "ground_state": {"method": "r²SCAN+U", "program": "dft", "energy_above_hull_meV_per_atom": 0, "band_gap_eV": 1.66, "magnetic_order": "antiferromagnetic", "kind_of_order_is_decided_in_this_method": false}, "notes_on_the_results": {"notes": ["With 2% less and more volume (steps of 0.02 in ln V), and the shape and atoms relaxed, in the same magnetic order, the pressure changes by +2.63 and −2.40 GPa, which is a bulk modulus of 126 GPa. Each 1% of volume changes a by 0.30%, b by 0.34% and c by 0.36%, and the angles too.", "The r²SCAN+U gap changes by −40 meV when squeezed and by +36 meV when stretched, so dE/d ln V is 1.90 eV and dE/dP is −15.1 meV per GPa.", "The least direct gap changes by −40 meV when squeezed and by +38 meV when stretched, so its dE/d ln V is 1.94 eV and its dE/dP is −15.4 meV per GPa.", "The integral of the spin density's size, which is 0.13 μB per atom, changes by −2.14% when squeezed and by +2.28% when stretched, so d ln m/d ln V is 1.10.", "The remaining notes are on the crystal's structure and ground state.", "The crystal's relaxation began in space group R-3c with 22 atoms in the primitive cell, and didn't keep that symmetry.", "The magnetic order is undecided, since the lowest states are too close to rank with confidence."]}, "run_times": {"this_property": ["r²SCAN+U relaxation in a fixed cell, 7 runs (22 atoms, 128 k-points, spin-polarised): from 63 s (2 steps) to 2.1 min (4 steps) on 16 vCPUs (AMD EPYC), summing to 10 min.", "r²SCAN+U single point with band energies, 3 runs (22 atoms, 128 k-points, bands at 101 k-points, spin-polarised): 48 to 49 s each on 16 vCPUs (AMD EPYC), summing to 2.4 min.", "Together these used 3.4 vCPU-hours."]}}